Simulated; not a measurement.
{"material": "amorphous Si₃₈Ge₃₁Se₃₁", "nominal_atomic_percent": {"Ge": 31.0, "Se": 31.0, "Si": 38.0}, "how_its_cells_were_made": "A learned potential (a NEP) cooled 6 melts of about 100 atoms (starting temperature 1200 K) at 0.7 K/ps, under 0.3 GPa, and another, PET-MAD, annealed them. VASP, in r²SCAN+rVV10 without spin, then relaxed each glass's atoms and volume at 0 K. The melts were cooled under a load, which was chosen to bring six trial glasses near their measured densities. So fast a quench leaves more disorder than a real glass has, and the composition may really crystallise or unmix.", "cell": "Number 5 of 6. One cell's values scatter about the glass's.", "atoms_in_the_cell": {"Ge": 31, "Se": 31, "Si": 38}, "structure": {"method": "A learned potential's quench, last relaxed in r²SCAN+rVV10 by our DFT code.", "cubic_cell_side_angstrom": 13.391, "positions_angstrom": {"Ge": [[6.84, 4.91, 10.71], [2.25, 9.33, 3.03], [5.21, 0.17, 6.84], [4.62, 12.99, 4.57], [7.32, 6.39, 6.38], [2.9, 5.86, 7.74], [3.93, 5.46, 4.15], [2.48, 1.3, 9.62], [6.03, 11.64, 8.24], [11.94, 6.87, 8.28], [2.24, 9.45, 9.15], [6.05, 3.4, 9.04], [8.1, 11.26, 4.94], [5.43, 9.09, 8.19], [4.57, 9.94, 2.13], [3.41, 1.85, 7.38], [4.99, 9.06, 5.67], [7.67, 2.68, 0.91], [12.42, 11.17, 1.03], [9.4, 5.41, 5.56], [3.62, 2.26, 11.6], [0.4, 5.2, 7.91], [13.34, 8.93, 8.3], [5.79, 10.92, 4.04], [5.36, 1.62, 1.02], [9.65, 4.08, 7.58], [4.84, 6.29, 11.2], [1.32, 11.36, 1.73], [3.79, 7.54, 9.32], [5.06, 1.8, 3.49], [10.5, 9.23, 10.88]], "Se": [[9.53, 11.21, 11.95], [11.26, 4.59, 12.85], [2.19, 7.63, 1.11], [10.6, 2.78, 3.33], [11.45, 2.46, 7.41], [13.24, 5.18, 5.52], [4.24, 4.48, 0.86], [1.72, 2.32, 5.72], [9.34, 12.81, 1.91], [2.36, 12.35, 4.94], [9.3, 9.2, 7.74], [9.85, 12.75, 7.99], [12.45, 13.38, 4.27], [6.86, 13.04, 10.33], [0.33, 3.9, 1.95], [8.21, 7.66, 12.28], [1.61, 9.44, 11.49], [12.07, 10.76, 9.35], [5.39, 10.07, 11.77], [11.79, 7.96, 12.63], [3.22, 12.4, 9.74], [6.91, 8.0, 4.7], [1.24, 5.38, 11.81], [13.29, 9.78, 6.01], [5.86, 7.87, 1.52], [2.92, 7.19, 5.6], [8.42, 0.24, 4.68], [7.9, 4.9, 1.85], [12.66, 7.87, 2.86], [6.46, 12.87, 0.52], [9.31, 9.13, 2.0]], "Si": [[7.72, 2.95, 11.92], [11.21, 1.18, 12.99], [6.77, 2.94, 4.73], [8.8, 0.76, 9.46], [1.1, 13.26, 3.2], [3.06, 3.06, 3.97], [11.09, 3.92, 10.64], [12.99, 12.38, 10.74], [1.78, 2.1, 2.24], [8.68, 3.94, 3.77], [10.2, 5.64, 9.39], [5.92, 7.99, 12.55], [3.91, 6.48, 1.9], [8.0, 2.48, 8.12], [4.8, 11.38, 0.2], [3.38, 4.65, 12.11], [10.07, 10.17, 3.91], [9.82, 2.0, 11.18], [5.67, 4.76, 5.66], [1.75, 11.69, 11.39], [11.69, 8.66, 4.81], [12.76, 3.21, 9.12], [2.4, 1.28, 0.09], [7.5, 7.88, 8.28], [11.25, 11.99, 2.92], [5.9, 1.81, 10.86], [9.84, 1.62, 1.49], [8.26, 11.23, 7.34], [0.16, 1.65, 12.51], [2.65, 12.35, 0.02], [4.4, 3.99, 7.45], [7.23, 1.33, 6.31], [11.5, 9.01, 1.2], [8.26, 6.69, 10.16], [11.45, 6.61, 5.94], [11.44, 12.29, 12.54], [0.17, 1.25, 10.18], [0.01, 3.87, 13.09]]}}, "density": {"method": "The volume that VASP's r²SCAN+rVV10 gave after the learned potential's quench.", "known_error": "It was about 4% under the measured density in 32 chalcogenide glasses and films.", "g_per_cm3": 3.99}, "thermal_conductivity": {"method": "Calculated by the harmonic theory of Allen and Feldman, in r²SCAN+rVV10 without spin, by our plane-wave PAW DFT code. That relaxed the cell's atoms again at its volume, to 0.003 eV/Å, and found its force constants by perturbation theory, at 300 eV and Γ. They were interpolated to 4×4×4 wavevectors. The long-ranged forces of the Born charges are left out in this cell, where the filled and empty levels at that k-point, which may be a defect's, lie within 0.5 eV, and the levels there are smeared by 0.05 eV. A mode's diffusivity sums its couplings to the others by the heat flux, and we gave that sum's delta function a Gaussian's standard deviation of 0.63 meV, which is four spacings of the lower half of the modes. The modes have Bose–Einstein statistics, and the structure is frozen at every temperature. Anharmonicity, the long free paths of sound waves, any electrons' heat and a film's interfaces are left out.", "known_error": "It usually reads low, and it failed its check on changes. For about 35 chalcogenide glasses and films at room temperature, it gave a median of about 0.75 of the measured value, and 0.6 to 1.15 for eight in ten. Most bulk selenides read about 0.7, as did Ge₂Sb₂Te₅, the best-measured film, while one laboratory's films and two Te-rich glasses mostly read high. It followed the changes among bulk Ge–Ga–Se glasses, but among like tellurides it did worse than assuming none. Other temperatures are unchecked, and many such glasses soften or crystallise below 600 K.", "at_300_k_w_per_m_k": 0.257, "along_x_y_and_z_at_300_k_w_per_m_k": [0.25, 0.266, 0.255], "by_temperature_w_per_m_k": {"100 K": 0.208, "150 K": 0.234, "200 K": 0.246, "250 K": 0.253, "300 K": 0.257, "400 K": 0.261, "500 K": 0.264, "600 K": 0.265}}, "run_times": ["r²SCAN+rVV10 relaxation, perturbation theory and Allen–Feldman sums in our DFT code (100 atoms): 607 s on 16 vCPUs (AMD EPYC)."]}